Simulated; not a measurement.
{"formula": "C8H16N2O6Zn", "space_group": "P2_1/c", "property": "spin–orbit splittings at the band edges", "method": {"name": "r²SCAN with spin–orbit coupling", "program": "dft", "known_error": "In our tests on 11 semiconductors with no atom heavier than tellurium, r²SCAN's split-off energies were typically 5% under the measured ones (in Carrier and Wei, arXiv:cond-mat/0403409), while its gaps are usually too narrow, and its spin splittings have had only one test against measurement (Sakano et al., arXiv:1205.3005)."}, "notes": ["The bands, and so the gap, were made self-consistent with spin–orbit coupling, with no atom moved.", "The crystal has an inversion, which with time reversal keeps every level twofold, so no band's spins are split.", "Coordinates of k are in the reciprocal axes of the conventional cell.", "The remaining notes are on the crystal's structure and ground state.", "The gap in r²SCAN+rVV10 is typically 20 to 30% too narrow, by our tests."], "values": {"r²SCAN_gap_without_the_coupling_eV": 4.7, "r²SCAN_gap_with_the_coupling_eV": 4.7, "valence_top_at": "zone-boundary point k = (0, 0.5, 0.5)", "conduction_bottom_at": "near k = (0.5, 0.25, 0)", "valence_spin_splitting_meV": 0, "valence_spin_splitting_coefficient_α_eV_Å": 0, "conduction_spin_splitting_meV": 0, "conduction_spin_splitting_coefficient_α_eV_Å": 0}, "structure": {"cell": {"a": 6.279, "b": 7.212, "c": 11.704, "beta": 102.9}, "sites": [["N", "4e", 0.3386, 0.1384, 0.0161], ["H", "4e", 0.0404, 0.5838, 0.7281], ["H", "4e", 0.1119, 0.7333, 0.1707], ["H", "4e", 0.2422, 0.0914, 0.4614], ["H", "4e", 0.32, 0.1926, 0.8383], ["H", "4e", 0.355, 0.6453, 0.3637], ["H", "4e", 0.4407, 0.1006, 0.5949], ["H", "4e", 0.4263, 0.0519, 0.192], ["H", "4e", 0.4164, 0.7264, 0.57], ["Zn", "2a", 0, 0, 0], ["C", "4e", 0.1083, 0.1484, 0.6066], ["C", "4e", 0.2941, 0.1688, 0.5435], ["C", "4e", 0.4386, 0.1367, 0.9129], ["C", "4e", 0.4993, 0.0574, 0.1159], ["O", "4e", 0.0376, 0.7279, 0.4077], ["O", "4e", 0.1044, 0.6314, 0.6645], ["O", "4e", 0.1037, 0.0067, 0.6681]], "relaxed_in": "r²SCAN+rVV10", "starting_structure": "a measured one from the Crystallography Open Database"}, "ground_state": {"method": "r²SCAN+rVV10", "program": "dft", "energy_above_hull_meV_per_atom": 118, "magnetic_order": "none"}, "notes_on_the_results": {"notes": ["Without the coupling, neither edge is a threefold level that lies clear of the other bands, so no split-off energy is given.", "The remaining notes are on the crystal's structure and ground state.", "Its volume ends 6% smaller than in the measured structure from which it began. The calculation leaves out thermal and zero-point expansion."]}, "run_times": {"this_property": ["r²SCAN single point, 2 runs (66 atoms): 8 s (24 k-points) and 16 s (72 k-points) on 16 vCPUs (AMD EPYC).", "r²SCAN single point with band energies, 3 runs (66 atoms, 24 k-points): from 15 s (bands at 15 k-points) to 30 s (bands at 76 k-points) on 16 vCPUs (AMD EPYC), summing to 61 s.", "r²SCAN+SOC single point with band energies (66 atoms, 24 k-points, with a search for the band edges over many further k-points): 41 s on 16 vCPUs (AMD EPYC).", "Together these used 34 vCPU-minutes."]}}